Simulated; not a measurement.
{"series": "Core levels after a step on hydroxylated monoclinic ZrO₂(-111), with 4.5 bridging OH per nm²: ZrL₄ binds at O–H and loses L as HL", "what_changes": "the ligand L", "about": "These values are gathered from the members' own records, and the series may have further members that aren't given here. A pair of members is compared in the methods that have both. The methods disagree on it if two put it in opposite orders, each by more than any stated margin, and it's otherwise too close to tell if one is within that margin. Signs are counted likewise. A percentage is null where the mean size is within the margin. Agreement between methods doesn't show that they're right.", "quantities": [{"quantity": "Zr 3d5/2 binding energy from the clean face's vacuum level, in eV", "methods_and_checks": ["Plane-wave PAW DFT in VASP 6.6.1, as the difference of total energies with and without a core hole, corrected on a surface for the hole's periodic images. Each functional takes the same structure, which r²SCAN+rVV10 in our DFT code relaxed, mostly from a learned potential's proposal. Each element's binding energies are tied to one measured line, so the functionals' agreement on their size shows little, and it's their changes between members that test them. The runs have a frozen core, and on our test molecules r²SCAN's 2p shifts of Al, Si, P and S were on average 6 to 7% larger than all-electron PySCF's, by up to 0.6 eV, and some metals' were off by as large a share or more. A small shift whose initial- and final-state parts nearly cancel can be off by a larger one. A member with unlike atoms of an element gives the sort that its note names. Unless the quantity names an element, that atom can be of another element from one member to the next, as the one that binds comes first. Outside metals each face has its own zero, its vacuum level, so a change of binding energy between faces includes that of their potentials, and spectra wouldn't show it as it stands. Members can differ in their site and coverage, and their own records have the known errors."], "members": [{"member": "Br", "note": "3d5/2 of Zr in Br3Zr, bonded to 3 Br, and to 3 O of the surface; its sort is unchecked against measurements", "r²SCAN": 186.44, "HSE06": 186.48, "PBEsol": 186.06}, {"member": "NEtMe", "note": "3d5/2 of Zr in C9H24N3Zr, bonded to 3 N, and to 2 O of the surface; its sort is unchecked against measurements", "r²SCAN": 185.27, "HSE06": 185.27, "PBEsol": 185.0}, {"member": "NMe₂", "note": "3d5/2 of Zr in C6H18N3Zr, bonded to 3 N, and to 2 O of the surface; its sort is unchecked against measurements", "r²SCAN": 185.26, "HSE06": 185.26, "PBEsol": 184.99}], "agreement": {"margin": 0.1, "all methods": {"on_each_member's_sign": {"agree": 3, "disagree": 0}, "on_each_pair's_order": {"agree": 2, "disagree": 0, "too_close_to_tell": 1}}, "HSE06 against r²SCAN": {"on_each_member's_sign": {"agree": 3, "disagree": 0}, "on_each_pair's_order": {"agree": 2, "disagree": 0, "too_close_to_tell": 1}, "mean_difference": 0.0133, "mean_absolute_difference_as_percent_of_the_mean_size": 0.0, "mean_absolute_difference_in_changes_between_members_as_percent_of_their_mean_size": 3.4}, "PBEsol against r²SCAN": {"on_each_member's_sign": {"agree": 3, "disagree": 0}, "on_each_pair's_order": {"agree": 2, "disagree": 0, "too_close_to_tell": 1}, "mean_difference": -0.307, "mean_absolute_difference_as_percent_of_the_mean_size": 0.2, "mean_absolute_difference_in_changes_between_members_as_percent_of_their_mean_size": 9.3}}}, {"quantity": "shift from the substrate's own line, of a surface atom that the species has changed, in eV", "methods_and_checks": ["Plane-wave PAW DFT in VASP 6.6.1, as the difference of total energies with and without a core hole, corrected on a surface for the hole's periodic images. Each functional takes the same structure, which r²SCAN+rVV10 in our DFT code relaxed, mostly from a learned potential's proposal. Each element's binding energies are tied to one measured line, so the functionals' agreement on their size shows little, and it's their changes between members that test them. The runs have a frozen core, and on our test molecules r²SCAN's 2p shifts of Al, Si, P and S were on average 6 to 7% larger than all-electron PySCF's, by up to 0.6 eV, and some metals' were off by as large a share or more. A small shift whose initial- and final-state parts nearly cancel can be off by a larger one. A member with unlike atoms of an element gives the sort that its note names. Unless the quantity names an element, that atom can be of another element from one member to the next, as the one that binds comes first. Outside metals each face has its own zero, its vacuum level, so a change of binding energy between faces includes that of their potentials, and spectra wouldn't show it as it stands. Members can differ in their site and coverage, and their own records have the known errors."], "members": [{"member": "Br", "note": "1s of surface O bonded to 2 Zr, and to Zr of the species; its sort is unchecked against measurements", "r²SCAN": -0.26, "HSE06": -0.22, "PBEsol": -0.26}, {"member": "NEtMe", "note": "3d5/2 of surface Zr bonded to 6 O, and to N of the species; its sort is unchecked against measurements", "r²SCAN": -0.04, "HSE06": -0.01, "PBEsol": -0.04}, {"member": "NMe₂", "note": "3d5/2 of surface Zr bonded to 6 O, and to N of the species; its sort is unchecked against measurements", "r²SCAN": -0.09, "HSE06": -0.07, "PBEsol": -0.09}], "agreement": {"margin": 0.1, "all methods": {"on_each_member's_sign": {"agree": 1, "disagree": 0, "too_close_to_tell": 2}, "on_each_pair's_order": {"agree": 2, "disagree": 0, "too_close_to_tell": 1}}, "HSE06 against r²SCAN": {"on_each_member's_sign": {"agree": 1, "disagree": 0, "too_close_to_tell": 2}, "on_each_pair's_order": {"agree": 2, "disagree": 0, "too_close_to_tell": 1}, "mean_difference": 0.03, "mean_absolute_difference_as_percent_of_the_mean_size": 23.1, "mean_absolute_difference_in_changes_between_members_as_percent_of_their_mean_size": 9.1}, "PBEsol against r²SCAN": {"on_each_member's_sign": {"agree": 1, "disagree": 0, "too_close_to_tell": 2}, "on_each_pair's_order": {"agree": 2, "disagree": 0, "too_close_to_tell": 1}, "mean_difference": 0.0, "mean_absolute_difference_as_percent_of_the_mean_size": 0.0, "mean_absolute_difference_in_changes_between_members_as_percent_of_their_mean_size": 0.0}}}, {"quantity": "N 1s binding energy from the clean face's vacuum level, in eV", "methods_and_checks": ["Plane-wave PAW DFT in VASP 6.6.1, as the difference of total energies with and without a core hole, corrected on a surface for the hole's periodic images. Each functional takes the same structure, which r²SCAN+rVV10 in our DFT code relaxed, mostly from a learned potential's proposal. Each element's binding energies are tied to one measured line, so the functionals' agreement on their size shows little, and it's their changes between members that test them. The runs have a frozen core, and on our test molecules r²SCAN's 2p shifts of Al, Si, P and S were on average 6 to 7% larger than all-electron PySCF's, by up to 0.6 eV, and some metals' were off by as large a share or more. A small shift whose initial- and final-state parts nearly cancel can be off by a larger one. A member with unlike atoms of an element gives the sort that its note names. Unless the quantity names an element, that atom can be of another element from one member to the next, as the one that binds comes first. Outside metals each face has its own zero, its vacuum level, so a change of binding energy between faces includes that of their potentials, and spectra wouldn't show it as it stands. Members can differ in their site and coverage, and their own records have the known errors."], "members": [{"member": "NEtMe", "note": "1s of N in C9H24N3Zr, bonded to 2 C and Zr, and to Zr of the surface; its sort is unchecked against measurements", "r²SCAN": 402.46, "HSE06": 402.55, "PBEsol": 402.64}, {"member": "NMe₂", "note": "1s of N in C6H18N3Zr, bonded to 2 C and Zr, and to Zr of the surface; its sort is unchecked against measurements", "r²SCAN": 402.61, "HSE06": 402.7, "PBEsol": 402.78}], "agreement": {"margin": 0.1, "all methods": {"on_each_member's_sign": {"agree": 2, "disagree": 0}, "on_each_pair's_order": {"agree": 1, "disagree": 0}}, "HSE06 against r²SCAN": {"on_each_member's_sign": {"agree": 2, "disagree": 0}, "on_each_pair's_order": {"agree": 1, "disagree": 0}, "mean_difference": 0.09, "mean_absolute_difference_as_percent_of_the_mean_size": 0.0, "mean_absolute_difference_in_changes_between_members_as_percent_of_their_mean_size": 0.0}, "PBEsol against r²SCAN": {"on_each_member's_sign": {"agree": 2, "disagree": 0}, "on_each_pair's_order": {"agree": 1, "disagree": 0}, "mean_difference": 0.175, "mean_absolute_difference_as_percent_of_the_mean_size": 0.0, "mean_absolute_difference_in_changes_between_members_as_percent_of_their_mean_size": 6.7}}}, {"quantity": "C 1s binding energy from the clean face's vacuum level, in eV", "methods_and_checks": ["Plane-wave PAW DFT in VASP 6.6.1, as the difference of total energies with and without a core hole, corrected on a surface for the hole's periodic images. Each functional takes the same structure, which r²SCAN+rVV10 in our DFT code relaxed, mostly from a learned potential's proposal. Each element's binding energies are tied to one measured line, so the functionals' agreement on their size shows little, and it's their changes between members that test them. The runs have a frozen core, and on our test molecules r²SCAN's 2p shifts of Al, Si, P and S were on average 6 to 7% larger than all-electron PySCF's, by up to 0.6 eV, and some metals' were off by as large a share or more. A small shift whose initial- and final-state parts nearly cancel can be off by a larger one. A member with unlike atoms of an element gives the sort that its note names. Unless the quantity names an element, that atom can be of another element from one member to the next, as the one that binds comes first. Outside metals each face has its own zero, its vacuum level, so a change of binding energy between faces includes that of their potentials, and spectra wouldn't show it as it stands. Members can differ in their site and coverage, and their own records have the known errors."], "members": [{"member": "NEtMe", "note": "1s of C in C9H24N3Zr, bonded to 3 H and N; its sort is unchecked against measurements", "r²SCAN": 289.93, "HSE06": 289.97, "PBEsol": 289.89}, {"member": "NMe₂", "note": "1s of C in C6H18N3Zr, bonded to 3 H and N; its sort is unchecked against measurements", "r²SCAN": 290.1, "HSE06": 290.13, "PBEsol": 290.05}], "agreement": {"margin": 0.1, "all methods": {"on_each_member's_sign": {"agree": 2, "disagree": 0}, "on_each_pair's_order": {"agree": 1, "disagree": 0}}, "HSE06 against r²SCAN": {"on_each_member's_sign": {"agree": 2, "disagree": 0}, "on_each_pair's_order": {"agree": 1, "disagree": 0}, "mean_difference": 0.035, "mean_absolute_difference_as_percent_of_the_mean_size": 0.0, "mean_absolute_difference_in_changes_between_members_as_percent_of_their_mean_size": 5.9}, "PBEsol against r²SCAN": {"on_each_member's_sign": {"agree": 2, "disagree": 0}, "on_each_pair's_order": {"agree": 1, "disagree": 0}, "mean_difference": -0.045, "mean_absolute_difference_as_percent_of_the_mean_size": 0.0, "mean_absolute_difference_in_changes_between_members_as_percent_of_their_mean_size": 5.9}}}]}